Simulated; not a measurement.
{"formula": "Na2SeO3", "space_group": "P2_1/c", "property": "effective masses", "method": {"name": "r²SCAN without spin–orbit coupling or phonons, as the bare bands' conductivity masses, averaged over each edge's carriers at 300 K", "program": "The DFT code and BoltzTraP2 26.3.1", "known_error": "We have no test on bands as narrow as its holes', whose masses depend strongly on the functional, and whose real carriers often hop as small polarons, while in our tests the electrons' masses of 12 semiconductors were 8% off HSE06's."}, "notes": ["A carrier's mass is the harmonic mean over directions.", "The distance to the next band is the least at one k-point, among the states within 0.1 eV of the edge.", "Coordinates of k are in the reciprocal axes of the conventional cell.", "The remaining notes are on the crystal's structure and ground state.", "The gap in r²SCAN is typically 20 to 30% too narrow, by our tests."], "values": {"electron_mass_mₑ": 1.5, "electron_masses_by_direction_mₑ": {"at 8° from the normal to the bc plane": 0.85, "at 8° from c": 2.4, "along b": 2.9}, "electron_density_of_states_mass_mₑ": 1.8, "effective_density_of_conduction_states_at_300_K_per_cm3": 6.1e+19, "conduction_bottom_at": "zone-boundary point k = (0.5, 0, 0)", "distance_to_the_next_conduction_band_eV": 0.0, "hole_mass_mₑ": 3.0, "hole_masses_by_direction_mₑ": {"at 10° from the normal to the ab plane": 2.4, "along b": 3.5, "at 10° from a": 3.5}, "hole_density_of_states_mass_mₑ": 4.1, "effective_density_of_valence_states_at_300_K_per_cm3": 2.1e+20, "valence_top_at": "near k = (0.49, 0, 0.25)", "distance_to_the_next_valence_band_eV": 0.05}, "structure": {"cell": {"a": 4.865, "b": 9.942, "c": 6.816, "beta": 91.17}, "sites": [["Na", "4e", 0.2395, 0.087, 0.1497], ["Na", "4e", 0.2576, 0.7468, 0.0884], ["Se", "4e", 0.2761, 0.0836, 0.6872], ["O", "4e", 0.2181, 0.21, 0.8526], ["O", "4e", 0.2531, 0.558, 0.3302], ["O", "4e", 0.3779, 0.5995, 0.837]], "relaxed_in": "r²SCAN", "starting_structure": "a measured one from the Crystallography Open Database"}, "ground_state": {"method": "r²SCAN", "program": "dft", "energy_above_hull_meV_per_atom": 0, "magnetic_order": "none"}, "run_times": {"this_property": ["r²SCAN single point with band energies, 6 runs (24 atoms, 36 k-points): from 11 s (bands at 58 k-points) to 27 s (bands at 320 k-points) on 16 vCPUs (AMD EPYC), summing to 2.2 min.", "r²SCAN single point with band energies (24 atoms, 36 k-points, bands at 1 k-point): 15 s on 4 vCPUs (AMD EPYC).", "BoltzTraP2, band interpolation and Boltzmann transport (24 atoms, 9 bands, 704 irreducible k-points): 28 s on 4 vCPUs (AMD EPYC).", "Together these used 39 vCPU-minutes."]}}